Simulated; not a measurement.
{"formula": "Ba4SrRu3O12", "space_group": "P6_3mc", "property": "Mössbauer parameters", "of": {"nucleus": "99Ru"}, "method": {"name": "r²SCAN", "program": "dft", "known_error": "In our tests its isomer shifts missed 11 measured ones by 0.06 mm/s on average, of a range of 1.9."}, "notes": ["The parameters are for atoms at rest. Velocities are for the γ ray of 89.4 keV. The coupling is eQVzz, for the excited level's tabulated quadrupole moment Q of +231 mb (Stone, IAEA, INDC(NDS)-0833, 2021). A site's number counts its element's sites in the structure's order.", "The hyperfine field rests on the calculated magnetic order, leaves out its orbital and dipolar parts, which can be as large, and isn't given as a value. In our tests on two oxides, with parallel spins, it was 0.9 and 2.9 times the measured one.", "The isomer shift is against Ru metal, from the density at the nucleus by a straight line that is fitted to the measured shifts of 11 sites. Four of those are complex ions, which we calculated in salts of our own choice. We haven't compared this nucleus's calculated couplings with measured ones.", "The gradients are those of the magnetic state, whose order, uneven filling of the orbitals or slight distortion can give a site a gradient or an asymmetry that the structure's symmetry forbids.", "The gradient at Ru depends on how its open d shell is filled, which spin–orbit coupling, left out here, can change. In our tests on four salts of Fe with nearly degenerate d orbitals, the splittings were mostly 1.6 to 3 times too large.", "The remaining notes are on the crystal's structure and ground state.", "r²SCAN can choose the wrong magnetic order, or give one to a crystal that really has none."], "caution": "The crystal's structure or ground state is in some doubt; see the notes after the results.", "structure": {"cell": {"a": 5.878, "c": 19.72}, "sites": [["Ba", "2a", 0, 0, 0], ["Ba", "2b", "1/3", "2/3", 0.1241], ["Ba", "2b", "1/3", "2/3", 0.3439], ["Ba", "2b", "1/3", "2/3", 0.738], ["Sr", "2b", "1/3", "2/3", 0.9311], ["Ru", "2a", 0, 0, 0.1725], ["Ru", "2a", 0, 0, 0.303], ["Ru", "2b", "1/3", "2/3", 0.5594], ["O", "6c", 0.1549, 0.8451, 0.855], ["O", "6c", 0.1555, 0.8445, 0.2352], ["O", "6c", 0.1662, 0.8338, 0.6195], ["O", "6c", 0.486, 0.514, 0.507]], "relaxed_in": "r²SCAN", "starting_structure": "a guess, made by putting other elements into another crystal's structure, and relaxing or resizing it with learned potentials"}, "values": {"sites": {"Ru1": {"isomer_shift_mm_per_s": -0.19, "quadrupole_coupling_mm_per_s": -0.91, "Vzz_1e21_V_per_m2": -11.8, "asymmetry": 0, "Vzz_axis": "along c", "contact_hyperfine_field_T": null}, "Ru2": {"isomer_shift_mm_per_s": 0.03, "quadrupole_coupling_mm_per_s": -0.52, "Vzz_1e21_V_per_m2": -6.76, "asymmetry": 0, "Vzz_axis": "along c", "contact_hyperfine_field_T": null}, "Ru3": {"isomer_shift_mm_per_s": 0.05, "quadrupole_coupling_mm_per_s": -0.16, "Vzz_1e21_V_per_m2": -2.05, "asymmetry": 0, "Vzz_axis": "along c", "contact_hyperfine_field_T": null}}, "mean_isomer_shift_mm_per_s": -0.04}, "ground_state": {"method": "r²SCAN", "program": "dft", "energy_above_hull_meV_per_atom": 5, "magnetic_order": "ferrimagnetic"}, "notes_on_the_results": {"notes": ["At Ru1 the calculation gives a contact hyperfine field of −35.6 T, counted as positive along the crystal's net spin moment.", "At Ru2 the calculation gives a contact hyperfine field of −45.0 T, counted as positive along the crystal's net spin moment.", "At Ru3 the calculation gives a contact hyperfine field of +44.1 T, counted as positive along the crystal's net spin moment.", "By Löwdin's projections, Ru1's d orbitals hold 6.18 electrons, and dxy + dx²−y² − (dxz + dyz)/2 − dz² is −0.35, with z along the axis of Vzz; Ru2's d orbitals hold 6.08 electrons, and dxy + dx²−y² − (dxz + dyz)/2 − dz² is −0.14, with z along the axis of Vzz; Ru3's d orbitals hold 6.01 electrons, and dxy + dx²−y² − (dxz + dyz)/2 − dz² is −0.04, with z along the axis of Vzz. These counts move charge from anions to cations, so they compare only between sites with like neighbours, and to about 0.03 electron. A positive imbalance makes Vzz more positive, but uneven p orbitals, which aren't counted, often outweigh it.", "The remaining notes are on the crystal's structure and ground state.", "Without a U, the gap in r²SCAN of a compound with moments on an open d shell can be several times too narrow.", "The ground state leaves out spin–orbit coupling, which is strong on Ru, and can change or remove the moments, and with them the order and any gap."]}, "run_times": {"this_property": ["r²SCAN single point with electric field gradients (40 atoms, 96 k-points, spin-polarised): 96 s on 16 vCPUs (AMD EPYC).", "r²SCAN single point (40 atoms, 96 k-points, spin-polarised): 1.7 min on 16 vCPUs (AMD EPYC).", "Together these used 52 vCPU-minutes."]}}